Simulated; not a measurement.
{"formula": "WB", "space_group": "I4_1/amd", "property": "phonon-limited electrical resistivity", "method": {"name": "Harmonic phonons and their coupling to the electrons by linear response in r²SCAN, without spin–orbit coupling, and then the Boltzmann equation, whose result our own script scales to the converged plasma energy", "program": "dft", "known_error": "In our tests it gave 0.35 to 1.6 times the measured resistivities of 37 compounds, and typically 0.85 times."}, "notes": ["The mesh of phonons stands for a supercell 14 Å wide. The electrons' smearing of 0.4 eV, with which the phonons were calculated, can hide a weak charge-density wave. For the sums over the Fermi surface, the phonons and their coupling were interpolated onto a much denser mesh.", "The resistivity that is given without an axis is the inverse of the conductivity's mean over directions, the mean free path is a mean too, and the plasma energy a root mean square.", "Spin–orbit coupling is left out, which may matter with W.", "In our tests on 20 superconductors, λ in r²SCAN was typically 1.5 times the value inferred from experiment."], "caution": "Some of these results are doubtful; see the notes after them.", "structure": {"origin_choice": 2, "cell": {"a": 3.129, "c": 16.891}, "sites": [["W", "8e", 0, 0.25, 0.0719], ["B", "8e", 0, 0.25, 0.2188]], "relaxed_in": "r²SCAN", "starting_structure": "a measured one from the Crystallography Open Database"}, "values": {"resistivity_300K_microohm_cm": 15, "resistivity_by_axis_300K_microohm_cm": {"a": 14, "c": 19}, "resistivity_rise_300K_percent_per_K": 0.4, "resistivity_77K_microohm_cm": 1.9, "resistivity_of_8nm_wire_along_best_of_three_axes_300K_microohm_cm": 25, "current_weighted_mean_free_path_300K_nm": 7.6, "drude_lifetime_300K_fs": 9.3, "electronic_thermal_conductivity_by_wiedemann_franz_300K_W_per_m_K": 49, "plasma_energy_eV": 5.9, "plasma_energy_by_axis_eV": {"a": 6.3, "c": 5.0}, "root_mean_square_fermi_speed_1e6_m_per_s": 0.7, "states_of_both_spins_at_fermi_level_per_eV_per_atom": 0.28, "electron_phonon_coupling_lambda": 0.47, "transport_electron_phonon_coupling": 0.51, "phonon_energy_below_which_half_of_the_transport_coupling_lies_meV": 20, "phonon_energy_below_which_half_of_the_resistivity_at_77K_lies_meV": 18}, "measured": ["Measured on WB (β, orthorhombic Bf CrB-type, Cmcm): resistivity 25 μΩ cm.", "Measured on WB (β, Cmcm): resistivity 86 μΩ cm."], "ground_state": {"method": "r²SCAN", "program": "dft", "energy_above_hull_meV_per_atom": 0, "magnetic_order": "none"}, "notes_on_the_results": {"notes": ["In μΩ cm, the resistivity is 1207 times the transport coupling, λ_tr, over the square of the plasma energy in eV, times 0.88 for how fully 300 K excites the phonons, and times 0.97 for the rest: the current favours the states that scatter least, and the bands change within kT of the Fermi level. The rise with temperature and the value at 77 K are by Ziman's formula, which at 77 K lay 10 to 80% above the full Boltzmann equation in our tests.", "The wire is a square one along a, the best of three directions at right angles, whose walls scatter every electron diffusely. Wires in other directions may differ: in our two tests on cubic metals, they gave up to 7% more in NiAl, and about twice as much in ReO₃.", "The mean free path isn't scaled to the converged plasma energy, and its convergence with the mesh for the Fermi surface wasn't checked. With an eighth of the points on the mesh for the Fermi surface, the resistivity comes out 3% higher, and changes by up to 3% along single directions, and the wire's differs by 4%. The full mesh's density of states is within 3% of the converged one. The phonons' own mesh wasn't refined. The phonons were calculated directly at none of the wavevectors that would double the primitive cell, so an instability there could be missed."]}, "run_times": {"this_property": ["r²SCAN single point, 2 runs (8 atoms): 5 s (100 k-points) and 8 s (1,024 k-points) on 4 vCPUs (AMD EPYC).", "r²SCAN relaxation (8 atoms, 576 k-points, 5 steps): 10 s on 4 vCPUs (AMD EPYC).", "r²SCAN DFPT electron–phonon coupling with its ground state, Boltzmann resistivity and Eliashberg equations (8 atoms, 200 k-points, 25-point q-mesh, 5,400-point fine k- and q-mesh): 58 min on 16 vCPUs (AMD EPYC).", "Together these used 15 vCPU-hours."]}}